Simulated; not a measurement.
{"material": "amorphous SiO₂/largely crystalline HfO₂ with an oxide layer of 50% Dy and 50% Nd", "family": "dipole layers between amorphous silica and largely crystalline hafnia", "design": {"dopant": "Dy", "codopant": "Nd", "share": 50}, "added_cations_1e14_per_cm2": {"Dy": 3.63, "Nd": 3.63}, "method": "Learned potentials made this structure. NEP89 quenched the two films, and PET-MAD relaxed them, and then, with every mass set to 25 u, melted the middle of the stack at 5000 K, held it at 3200 K for 4.5 ps, cooled it to 1400 K in 9 ps and then to 100 K, and relaxed it. r²SCAN in our DFT code at 500 eV (PAW, Γ point, dipole correction) then relaxed it for up to 12 steps, towards 0.12 eV/Å. Atoms tagged 0 stayed where the potentials put them, and those tagged 2 moved as one body. The undoped stacks' and crystalline oxides' values were calculated beforehand in our DFT code, with the same PAW files. A threshold shift is the vacuum step of a blank, which is the same stack with a layer of HfO₂, less this stack's. The learned potential is poor for open 4f shells, so it melted Y in place of Dy, and only the DFT relaxation tells the two apart. There Dy is trivalent, with its 4f electrons held in the core, so their levels are left out of the gap. The learned potential is poor for open 4f shells, so it melted La in place of Nd, and only the DFT relaxation tells the two apart. There Nd is trivalent, with its 4f electrons held in the core, so their levels are left out of the gap.", "check_against_measurements": "This method missed its check: for six elements, differences between mean shifts were 0.32 V off, where 0.25 was allowed and predicting no change gives 0.44. That supports a large change's direction, and not its size. The other quantities are unchecked. Measured with Dy alone, in other stacks: about −0.25 V from a 1 nm cap, of which an unknown share reached the interface (Van Elshocht et al., Journal of Vacuum Science and Technology B 27, 209, 2009). No measured shift was compared for Nd.", "limits": "There is no silicon channel, gate metal or fixed charge, and the layer was put at the interface by hand. The potentials have no explicit long-range electrostatics. PET-MAD's energies favour large dipoles more than r²SCAN's do, so it probably exaggerates differences between layers. The slab's free faces can set its gap. The melt's height is fixed by an assumed volume for each oxide, which the added thickness mostly repeats.", "note": "This is one small glass. Its step scatters from glass to glass by 0.6 to 1.2 V, depending on the layer, so only the mean of many is a prediction. A state's shares are as our DFT code divides it among the atoms, and another division would give other shares.", "caution": "Some of these results are doubtful; see the notes after them.", "zero_of_the_shifts": "The blank only adds HfO₂ to HfO₂, which should shift nothing, yet its vacuum step lies 0.26 ± 0.05 V from that of the stack with no layer, for an unknown cause. So the zero of these shifts is unsure by about that much, and those from the blank were mostly more negative than the measured ones.", "threshold_shift_of_all_cells_V": {"mean": -0.592, "standard_error": 0.069, "cells": 128, "mean_from_the_stack_with_no_layer": -0.327}, "r2SCAN": {"vacuum_step_hafnia_less_silica_eV": 0.081, "slab_gap_eV": 3.805, "highest_filled_state_shares": {"O": 0.95, "Si": 0.0, "Hf": 0.05, "Dy": 0.0, "Nd": 0.0}, "lowest_empty_state_shares": {"O": 0.63, "Si": 0.11, "Hf": 0.05, "Dy": 0.05, "Nd": 0.16}, "threshold_shift_V": -1.183, "largest_force_left_eV_per_angstrom": 0.112, "dopants": {"Dy": {"effective_coordination_number": 5.11, "oxygen_bond_angstrom": 2.241, "share_of_its_oxygens_on_Si": 0.53, "share_of_its_oxygens_on_Hf": 0.42}, "Nd": {"effective_coordination_number": 5.46, "oxygen_bond_angstrom": 2.384, "share_of_its_oxygens_on_Si": 0.39, "share_of_its_oxygens_on_Hf": 0.5}}, "Si_O_Si_bridges": 42, "oxygens_on_one_Si": 12, "O_O_bonds": 0}, "structure_from_the_learned_potentials": {"cell_angstrom": [10.5, 10.5, 29.0], "elements": "O Si O Si O O Si Si O Si O Si O O O O Si O O O O Si Si O O O Si O O O O O Si O O O O Si O O O O Si O O Si Si Si O O O Si O O Si O O O O O O Si Si O O O O O Si Si Si Si O O O O O Hf O Hf O Hf O O O O Hf O O O Hf O O O Hf Hf O O O O O Hf O O O Hf O O O O O Hf Hf Hf Hf Hf Hf O O Hf O O O O Hf Hf O Hf O O Hf O Hf O O O O Hf Hf Hf O O O O O Dy O Dy O Nd O Nd O O Dy O Nd Dy O O O O Nd O", "tags": "11000111100000111010100001100110101010001001010000001100100111111111110012121112111122121221121111122122122212211212212221221212222211112212121111111111111111111111", "positions_angstrom": [[3.75, 0.142, 13.229], [6.761, 5.322, 16.572], [5.775, 4.204, 5.383], [0.482, 7.724, 6.026], [7.397, 4.171, 7.392], [2.734, 3.613, 9.769], [5.856, 0.793, 9.745], [4.69, 7.542, 11.648], [7.493, 5.476, 18.027], [7.151, 4.893, 5.946], [1.87, 5.605, 8.261], [2.647, 4.184, 8.272], [4.549, 8.046, 6.284], [10.038, 4.964, 7.257], [6.59, 2.201, 9.381], [4.283, 4.265, 14.865], [6.516, 6.419, 9.602], [0.224, 9.252, 5.482], [7.566, 7.707, 9.614], [6.677, 8.81, 7.397], [5.286, 0.889, 11.282], [1.114, 0.074, 5.934], [10.056, 5.0, 5.626], [2.691, 8.866, 8.187], [0.391, 0.531, 7.302], [7.547, 5.209, 9.863], [2.222, 3.338, 11.263], [0.072, 7.45, 7.601], [1.223, 1.496, 5.153], [10.123, 5.823, 9.747], [9.338, 1.102, 12.109], [8.544, 4.627, 5.122], [3.478, 9.558, 9.479], [0.797, 4.043, 5.146], [3.297, 2.373, 11.974], [3.434, 2.932, 5.437], [7.024, 10.186, 9.787], [5.918, 7.465, 6.915], [4.088, 4.281, 7.536], [10.306, 6.548, 5.144], [5.523, 6.382, 10.855], [8.363, 1.619, 7.487], [0.286, 5.98, 8.282], [0.894, 2.381, 11.391], [2.669, 10.062, 5.987], [5.214, 3.092, 15.347], [9.507, 0.617, 8.11], [7.537, 9.067, 8.742], [5.611, 6.534, 8.207], [2.092, 7.518, 5.974], [8.942, 9.605, 8.214], [4.738, 3.371, 6.34], [9.024, 5.738, 12.164], [9.892, 1.201, 9.551], [7.131, 2.637, 7.877], [1.788, 3.089, 7.399], [6.093, 2.041, 14.492], [5.706, 2.26, 7.11], [6.842, 6.506, 5.978], [5.616, 8.494, 12.502], [4.643, 0.09, 8.894], [9.832, 2.036, 10.916], [2.132, 6.148, 12.794], [4.378, 2.143, 16.463], [1.955, 4.682, 12.056], [4.002, 8.341, 10.381], [0.328, 8.622, 18.28], [2.79, 0.073, 10.621], [3.696, 0.823, 11.787], [8.962, 5.095, 10.685], [1.808, 2.898, 5.762], [3.081, 8.616, 6.622], [6.318, 3.745, 16.438], [2.029, 9.009, 23.874], [7.201, 0.302, 18.141], [5.529, 9.007, 23.87], [7.306, 8.241, 18.092], [8.973, 9.465, 18.506], [4.014, 9.983, 17.682], [3.78, 2.61, 23.436], [1.826, 0.031, 20.025], [5.674, 9.42, 18.575], [5.716, 9.813, 15.348], [0.728, 9.475, 13.946], [3.782, 4.079, 22.046], [7.281, 4.078, 22.054], [3.832, 2.986, 18.211], [2.038, 6.566, 23.819], [5.28, 7.713, 19.496], [0.279, 4.082, 22.058], [7.279, 2.605, 23.441], [9.143, 9.362, 16.444], [5.742, 10.464, 20.215], [9.029, 6.565, 23.826], [3.811, 6.222, 19.766], [0.327, 1.419, 19.743], [2.282, 7.902, 16.347], [9.024, 7.925, 19.891], [1.982, 5.469, 20.269], [2.033, 3.758, 23.866], [7.283, 1.353, 21.855], [0.438, 6.916, 19.664], [3.788, 6.608, 21.86], [0.272, 1.356, 21.86], [0.076, 3.298, 19.577], [5.532, 5.197, 22.342], [0.277, 9.328, 22.061], [7.282, 6.606, 21.864], [0.078, 5.918, 18.054], [3.778, 9.327, 22.054], [9.027, 3.757, 23.874], [9.382, 4.338, 18.467], [0.491, 8.66, 15.74], [3.781, 7.859, 23.447], [2.187, 9.453, 18.366], [0.279, 7.861, 23.454], [9.029, 5.198, 22.35], [9.825, 7.31, 14.705], [5.53, 1.314, 23.806], [7.279, 7.858, 23.45], [3.778, 1.353, 21.855], [9.027, 0.342, 20.173], [7.281, 9.325, 22.056], [5.531, 6.563, 23.82], [0.79, 1.891, 16.524], [0.278, 2.61, 23.444], [5.267, 2.49, 19.379], [5.53, 10.441, 22.337], [0.281, 6.608, 21.869], [9.027, 9.009, 23.878], [2.028, 10.445, 22.343], [5.527, 3.756, 23.867], [7.273, 6.695, 19.705], [2.006, 1.874, 14.959], [8.011, 2.771, 18.526], [2.463, 7.738, 19.334], [2.027, 1.318, 23.811], [9.028, 10.445, 22.344], [6.994, 1.612, 19.772], [2.032, 5.198, 22.344], [2.05, 2.132, 18.218], [9.025, 1.315, 23.817], [7.889, 5.588, 15.445], [5.622, 5.374, 20.247], [3.654, 4.972, 18.01], [3.442, 6.024, 15.934], [10.033, 3.574, 16.602], [3.619, 0.182, 15.507], [8.037, 9.295, 13.615], [7.411, 8.098, 15.451], [9.166, 3.482, 10.706], [9.951, 5.128, 14.543], [10.064, 0.881, 17.933], [5.603, 6.432, 16.348], [0.627, 1.025, 13.46], [9.844, 1.448, 15.099], [7.969, 1.67, 16.351], [6.241, 10.417, 13.303], [1.053, 7.143, 12.193], [8.925, 5.408, 20.202], [3.636, 6.738, 12.598], [1.575, 10.368, 16.553], [9.652, 8.243, 12.402], [1.841, 5.801, 14.365]]}, "structure_after_r2SCAN": {"cell_angstrom": [10.5, 10.5, 29.0], "elements": "O Si O Si O O Si Si O Si O Si O O O O Si O O O O Si Si O O O Si O O O O O Si O O O O Si O O O O Si O O Si Si Si O O O Si O O Si O O O O O O Si Si O O O O O Si Si Si Si O O O O O Hf O Hf O Hf O O O O Hf O O O Hf O O O Hf Hf O O O O O Hf O O O Hf O O O O O Hf Hf Hf Hf Hf Hf O O Hf O O O O Hf Hf O Hf O O Hf O Hf O O O O Hf Hf Hf O O O O O Dy O Dy O Nd O Nd O O Dy O Nd Dy O O O O Nd O", "tags": "11000111100000111010100001100110101010001001010000001100100111111111110012121112111122121221121111122122122212211212212221221212222211112212121111111111111111111111", "positions_angstrom": [[3.65, 0.115, 13.127], [6.606, 5.425, 16.273], [5.775, 4.204, 5.383], [0.482, 7.724, 6.026], [7.397, 4.171, 7.392], [2.773, 3.548, 9.728], [5.828, 0.806, 9.715], [4.626, 7.598, 11.688], [7.307, 5.609, 17.735], [7.151, 4.893, 5.946], [1.87, 5.605, 8.261], [2.647, 4.184, 8.272], [4.549, 8.046, 6.284], [10.038, 4.964, 7.257], [6.578, 2.215, 9.37], [4.158, 4.336, 14.578], [6.454, 6.459, 9.635], [0.224, 9.252, 5.482], [7.529, 7.731, 9.645], [6.677, 8.81, 7.397], [5.216, 0.921, 11.229], [1.114, 0.074, 5.934], [10.056, 5.0, 5.626], [2.691, 8.866, 8.187], [0.391, 0.531, 7.302], [7.472, 5.247, 9.879], [2.204, 3.382, 11.219], [0.072, 7.45, 7.601], [1.223, 1.496, 5.153], [10.07, 5.862, 9.711], [9.217, 1.242, 12.017], [8.544, 4.627, 5.122], [3.452, 9.597, 9.463], [0.797, 4.043, 5.146], [3.215, 2.392, 11.979], [3.434, 2.932, 5.437], [7.004, 10.209, 9.754], [5.918, 7.465, 6.915], [4.088, 4.281, 7.536], [10.306, 6.548, 5.144], [5.444, 6.437, 10.871], [8.363, 1.619, 7.487], [0.286, 5.98, 8.282], [0.819, 2.51, 11.346], [2.669, 10.062, 5.987], [5.075, 3.176, 15.114], [9.507, 0.617, 8.11], [7.537, 9.067, 8.742], [5.611, 6.534, 8.207], [2.092, 7.518, 5.974], [8.942, 9.605, 8.214], [4.738, 3.371, 6.34], [9.032, 5.683, 12.119], [9.947, 1.199, 9.523], [7.131, 2.637, 7.877], [1.788, 3.089, 7.399], [5.975, 2.093, 14.314], [5.706, 2.26, 7.11], [6.842, 6.506, 5.978], [5.569, 8.506, 12.557], [4.631, 0.096, 8.849], [9.787, 2.11, 10.829], [2.02, 6.25, 12.624], [4.228, 2.266, 16.245], [1.98, 4.803, 11.851], [3.972, 8.426, 10.419], [0.165, 8.732, 17.985], [2.722, 0.154, 10.526], [3.625, 0.856, 11.724], [8.92, 5.109, 10.619], [1.808, 2.898, 5.762], [3.081, 8.616, 6.622], [6.202, 3.84, 16.168], [1.823, 9.143, 23.577], [7.058, 0.437, 17.837], [5.323, 9.141, 23.573], [7.168, 8.352, 17.794], [8.808, 9.592, 18.239], [3.788, 10.172, 17.486], [3.574, 2.744, 23.139], [1.605, 0.188, 19.776], [5.52, 9.56, 18.178], [5.655, 9.901, 15.339], [0.569, 9.481, 13.755], [3.576, 4.213, 21.748], [7.075, 4.212, 21.757], [3.647, 3.139, 17.969], [1.832, 6.7, 23.521], [5.075, 7.845, 19.084], [0.073, 4.216, 21.76], [7.073, 2.739, 23.144], [9.008, 9.481, 16.192], [5.585, 10.539, 19.873], [8.823, 6.699, 23.528], [3.615, 6.381, 19.469], [0.118, 1.583, 19.484], [2.19, 7.999, 16.141], [8.85, 8.055, 19.615], [1.79, 5.589, 19.959], [1.827, 3.892, 23.569], [7.077, 1.487, 21.557], [0.245, 7.03, 19.383], [3.582, 6.741, 21.563], [0.066, 1.49, 21.562], [-0.087, 3.457, 19.286], [5.326, 5.33, 22.045], [0.071, 9.462, 21.763], [7.076, 6.74, 21.566], [-0.135, 6.052, 17.752], [3.572, 9.461, 21.756], [8.821, 3.89, 23.577], [9.178, 4.469, 18.21], [0.369, 8.716, 15.598], [3.575, 7.992, 23.15], [2.005, 9.596, 18.174], [0.073, 7.995, 23.156], [8.823, 5.331, 22.053], [9.697, 7.362, 14.575], [5.325, 1.447, 23.509], [7.074, 7.992, 23.153], [3.572, 1.486, 21.557], [8.827, 0.481, 19.892], [7.076, 9.459, 21.759], [5.325, 6.697, 23.522], [0.621, 1.988, 16.3], [0.072, 2.743, 23.147], [5.091, 2.62, 19.108], [5.324, 10.575, 22.04], [0.075, 6.742, 21.571], [8.821, 9.142, 23.581], [1.822, 10.578, 22.046], [5.321, 3.889, 23.57], [7.07, 6.839, 19.405], [1.875, 1.973, 14.767], [7.839, 2.894, 18.267], [2.246, 7.9, 19.151], [1.822, 1.451, 23.514], [8.822, 10.579, 22.047], [6.804, 1.71, 19.49], [1.826, 5.332, 22.047], [1.873, 2.267, 17.968], [8.82, 1.448, 23.52], [7.732, 5.691, 15.152], [5.423, 5.535, 19.948], [3.488, 5.117, 17.692], [3.336, 6.14, 15.627], [9.813, 3.677, 16.327], [3.478, 0.292, 15.361], [7.956, 9.383, 13.463], [7.343, 8.16, 15.282], [9.108, 3.509, 10.473], [9.803, 5.141, 14.411], [9.874, 1.01, 17.666], [5.475, 6.55, 16.017], [0.515, 1.035, 13.313], [9.7, 1.57, 14.859], [7.832, 1.813, 16.147], [6.169, 10.474, 13.266], [1.067, 7.273, 11.899], [8.725, 5.539, 19.909], [3.553, 6.828, 12.648], [1.398, 10.472, 16.313], [9.586, 8.194, 12.391], [1.603, 5.858, 14.156]]}, "notes_on_the_results": {"known_limit": "Where our DFT code holds a lanthanide's 4f shell in the core, it uses pslibrary's PAW files with an added f projector. That projector was set by agreement with VASP, so a repeat in VASP isn't wholly independent. "}, "run_times": ["melt and quench of 2 cells with the learned potential PET-MAD, 64 runs (164 atoms): 3,372 to 6,911 s each on 4 vCPUs (AMD EPYC).", "r²SCAN relaxation in our DFT code, 128 runs (164 atoms): 130 to 1,704 s each on 16 vCPUs (AMD EPYC, Intel Xeon).", "HSE06 single point in our DFT code, 4 runs (164 atoms): 450 to 790 s each on 16 vCPUs (AMD EPYC)."]}